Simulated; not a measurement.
{"formula": "MnNiSi", "space_group": "P-62m", "property": "plasma frequency and Fermi velocity", "method": {"name": "r²SCAN", "program": "The DFT code and BoltzTraP2 26.3.1", "known_error": "In our tests on 28 metals, its plasma frequencies missed the measured ones by 13% in the median and were mostly too high, most of all in the magnets Fe and FeSn, at 1.7 and 2.6 times the measured."}, "notes": ["BoltzTraP2 interpolated the bands from 160 irreducible k-points. The sums over the Fermi surface are at 300 K, without spin–orbit coupling. The plasma frequency is Drude's, unscreened. All electrons are taken to have one mean free path λ, which isn't calculated. Correlations that make electrons heavier are left out.", "These are the figures of the magnetic order that is given, and can change much with that order.", "The remaining notes are on the crystal's structure and ground state.", "r²SCAN can give a metal moments that are too large, or that the real one lacks, and can choose the wrong order.", "r²SCAN's large moments on Mn made several metals' volumes over 5% too large in our tests."], "caution": "The crystal's structure or ground state is in some doubt; see the notes after the results.", "values": {"plasma_frequency_eV": 2.83, "rms_fermi_velocity_1e5_m_per_s": 4.08, "resistivity_times_mean_free_path_1e-16_ohm_m2": 29.1, "lowest_plasma_frequency_eV": 2.43, "highest_plasma_frequency_eV": 3.0, "resistivity_times_mean_free_path_along_best_axis_1e-16_ohm_m2": 28.3, "resistivity_times_mean_free_path_along_worst_axis_1e-16_ohm_m2": 29.6, "spin_polarisation_of_current_percent": 63}, "structure": {"cell": {"a": 5.945, "c": 3.547}, "sites": [["Mn", "3f", 0.419, 0, 0], ["Ni", "3g", 0.7504, 0, 0.5], ["Si", "1a", 0, 0, 0], ["Si", "2d", "1/3", "2/3", 0.5]], "relaxed_in": "r²SCAN", "starting_structure": "a calculated one from the Open Quantum Materials Database"}, "ground_state": {"method": "r²SCAN", "program": "dft", "energy_above_hull_meV_per_atom": 6, "magnetic_order": "ferromagnetic", "kind_of_order_is_decided_in_this_method": false}, "notes_on_the_results": {"notes": ["The plasma frequency is 3.00 eV in the ab plane and 2.43 along c, with a root mean square of 2.83.", "The resistivity times λ is 29.6 × 10⁻¹⁶ Ω m² in the ab plane and 28.3 along c, with a harmonic mean of 29.1.", "The mean plasma frequency is 2.55 eV for the majority spin and 1.22 eV for the minority spin, which add in squares. In these sums the two spins have 0.10 and 0.12 states per eV and atom, with root-mean-square velocities of 5.55 and 2.35 × 10⁵ m/s. With one relaxation time, the current's spin polarisation is 63%, in favour of the majority spin.", "The remaining notes are on the crystal's structure and ground state.", "The crystal lies 6 meV per atom above another structure of this formula, one from the Materials Project in space group Pnma.", "The magnetic order is undecided, since the lowest states are too close to rank with confidence."]}, "run_times": {"this_property": ["r²SCAN single point with band energies, 3 runs (9 atoms, 1,296 k-points, spin-polarised): from 17 s (bands at 70 k-points) to 32 s (bands at 320 k-points) on 16 vCPUs (AMD EPYC), summing to 69 s.", "BoltzTraP2, band interpolation and Boltzmann transport, 2 runs (9 atoms, 9 bands): 7 s (70 irreducible k-points) and 9 s (160 irreducible k-points) on 4 vCPUs (Intel Xeon).", "Together these used 19 vCPU-minutes."]}}